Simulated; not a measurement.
{"formula": "Sr7Hf(BO3)6", "space_group": "R-3", "property": "quasiparticle band gap", "method": {"name": "G₀W₀ from r²SCAN, without phonons or spin–orbit coupling, but for the values that name the coupling", "program": "dft", "known_error": "In our tests on 47 oxides of early transition metals, G₀W₀ from r²SCAN was nearly always too wide: by 0.3 eV on average against ten band gaps, and by 1.2 against 37 edges of absorption. With Ti, V or Cr that is probably partly because our basis is incomplete."}, "notes": ["For the gap with spin–orbit coupling, each band edge is moved as the coupling moves it in r²SCAN.", "Excitons absorb light below this gap: by some tens of meV in a covalent semiconductor, by up to several tenths of an eV in an oxide, and by 1 to 4 eV where molecular ions or separate groups, such as NO₂⁻ or VO₄³⁻, hold them.", "The DFT code gives the quasiparticle levels, and our own scripts extrapolate them in plane waves and k-points and interpolate them onto a denser mesh of k-points.", "Coordinates of k are in the reciprocal axes of the conventional cell."], "caution": "Some of these results are doubtful; see the notes after them.", "values": {"band_gap_eV": 7.31, "gap_type": "indirect, but nearly direct", "valence_top_at": "near k = (0, 0.56, 0.17)", "conduction_bottom_at": "Γ", "least_direct_gap_eV": 7.34, "least_direct_gap_at": "Γ", "numerical_error_eV": 0.1, "quasiparticle_weight_at_valence_top": 0.79, "quasiparticle_weight_at_conduction_bottom": 0.86, "gap_between_the_same_states_in_r²SCAN_eV": 5.0, "gap_between_the_same_states_with_bare_exchange_eV": 14.9, "band_gap_with_spin_orbit_eV": 7.31, "valence_top_with_spin_orbit_at": "zone-boundary point k = (0, 1, 0.5)", "least_direct_gap_with_spin_orbit_eV": 7.33}, "structure": {"cell": {"a": 12.497, "c": 9.413}, "sites": [["Sr", "3a", 0, 0, 0], ["Sr", "18f", 0.0406, 0.4628, 0.316], ["Hf", "3b", 0, 0, 0.5], ["B", "18f", 0.0553, 0.1988, 0.2429], ["O", "18f", 0.0067, 0.7428, 0.7992], ["O", "18f", 0.0399, 0.1561, 0.3844], ["O", "18f", 0.0475, 0.8669, 0.1581]], "relaxed_in": "r²SCAN", "starting_structure": "a calculated one from the Materials Cloud three-dimensional crystals database, as copied in the data set Massive Atomic Diversity"}, "ground_state": {"method": "r²SCAN", "program": "dft", "energy_above_hull_meV_per_atom": 0, "band_gap_eV": 5.0, "band_gap_with_spin_orbit_eV": 4.99, "magnetic_order": "none"}, "notes_on_the_results": {"notes": ["Other k-points, in another valley or along a flat band, lie so near an edge in energy that whether the gap is direct is too close to tell. Taken at face value, the valence band is 0.02 eV lower at the zone-boundary point k = (0.5, 0.5, 0) than at a point near k = (0, 0.56, 0.17).", "On 16 k-points, with the screening and the empty bands cut off at 100 eV, G₀W₀'s gap is an unconverged 6.74 eV. Extrapolating the mesh, from 8 and 16 points, changes that by −0.01 eV. Extrapolating the basis, by runs with harder PAW files and cutoffs of up to 260 eV on a coarser mesh, and by a remainder that is fitted to higher cutoffs in small cells, changes it by +0.58 eV. The numerical error is about ±0.10 eV, mostly from the basis.", "Spin–orbit coupling changes r²SCAN's gap by under 0.02 eV."]}, "run_times": {"this_property": ["G₀W₀@r²SCAN quasiparticle energies with their ground state, 3 runs (32 atoms): from 23 s (2×2×2 k-mesh, 1,075 bands, 100 eV screening cutoff) to 67 s (1 k-point, 4,151 bands, 260 eV screening cutoff) on 16 vCPUs (AMD EPYC), summing to 2.0 min.", "G₀W₀@r²SCAN quasiparticle energies with their ground state, 3 runs (32 atoms, 1 k-point): from 15 s (1,075 bands, 100 eV screening cutoff) to 55 s (2,153 bands, 165 eV screening cutoff) on 4 vCPUs (AMD EPYC), summing to 98 s.", "r²SCAN single point with band energies, 2 runs (32 atoms, 3×3×3 k-mesh, bands at 2 k-points): 17 to 18 s each on 4 vCPUs (AMD EPYC).", "r²SCAN+SOC single point with band energies (32 atoms, 3×3×3 k-mesh, with a search for the band edges over many further k-points): 28 s on 16 vCPUs (AMD EPYC).", "Together these used 49 vCPU-minutes."]}}